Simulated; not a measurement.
{"formula": "GdRu2", "space_group": "P6_3/mmc", "property": "relaxed structure and ground state", "method": {"name": "RPBE", "program": "dft", "in_general": "The crystal is relaxed with density functional theory in a plane-wave PAW code, using RPBE, a GGA functional, with spin. DFT starts from a learned potential's guess (PET-MAD or PET-OMat) where that lies near the starting structure, and from the starting structure too where the guess goes far. A few collinear magnetic orders are tried wherever a moment survives, and the relaxation keeps the starting symmetry unless such an order lowers it. All this is at 0 K, for perfectly ordered crystals, without zero-point energy, spin–orbit coupling, a Hubbard U or long-range dispersion forces."}, "values": {"volume_Å3_per_atom": 18.47, "density_g_per_cm3": 10.77, "formation_energy_eV_per_atom": -0.243, "band_gap_eV": 0.0, "magnetic_order": "ferromagnetic", "net_spin_moment_μB_per_formula_unit": 6.76, "largest_atomic_spin_moment_μB": 7.0}, "structure": {"cell": {"a": 5.317, "c": 9.053}, "sites": [["Gd", "4f", "1/3", "2/3", 0.0675], ["Ru", "2a", 0, 0, 0], ["Ru", "6h", 0.8298, 0.6596, 0.25]], "relaxed_in": "RPBE", "starting_structure": "a calculated one from the Open Quantum Materials Database", "before_relaxation": {"space_group": "P6_3/mmc", "cell": {"a": 5.271, "c": 8.945}, "sites": [["Gd", "4f", "1/3", "2/3", 0.0667], ["Ru", "2a", 0, 0, 0], ["Ru", "6h", 0.8298, 0.6596, 0.25]]}}, "notes_on_the_results": {"notes": ["Relaxed GdRu₂: space group P6_3/mmc, 12 atoms in the primitive cell, 18.47 Å³ per atom, 10.77 g/cm³", "Neighbours: Gd has 12 Ru (9 at 3.13 and 3 at 3.24 Å) and 4 Gd (3 at 3.30 and 1 at 3.31 Å). Ru1 has 6 Ru at 2.75 Å and 6 Gd at 3.13 Å [icosahedron]. Ru2 has 6 Ru (2 at 2.60, 2 at 2.71 and 2 at 2.75 Å) and 6 Gd (4 at 3.13 and 2 at 3.24 Å) [icosahedron].", "Formation energy: −0.243 eV per atom, from ferromagnetic hcp Gd (space group P6_3/mmc) and hcp Ru (space group P6_3/mmc).", "Magnetism: ferromagnetic, with a net moment of 6.76 μB per formula unit (μ₀M = 1.422 T). The moments within atomic spheres, whose radii are about 0.4 of each atom's shortest bond and so grow with it, are Gd 7.00, Ru1 −0.14, Ru2 −0.19 μB.", "This is the lowest state found from nine collinear starts. On the structure relaxed from parallel spins, rougher runs with fewer k-points give the states these energies in meV per Gd, by the share of Gd–Gd pairs that are opposed: parallel, 0; 3/4 at 3.30 Å, none at 5.32 Å and none at 5.75 Å, +5.9; 3/4 at 3.30 Å, 2/3 at 5.32 Å and all at 5.75 Å, +10.2; half at 3.30 Å, 2/3 at 5.32 Å and all at 5.75 Å, +10.5; all at 3.30 Å, none at 5.32 Å and all at 5.75 Å, +15.1. With each relaxed and with the full k-points, the best other state lies 6.9 meV per Gd higher. The list leaves out further states, from +10.5 up.", "Band gap (RPBE): none, so it is a metal. The density of states at the Fermi level, averaged over about 0.1 eV, is 1.17 per eV per atom. Its spin polarisation is 11%, in favour of the majority spin."]}, "run_times": {"this_calculation": ["RPBE single point, 8 runs (12 atoms, spin-polarised): from 9 s (75 k-points) to 69 s (600 k-points) on 4 vCPUs (AMD EPYC), summing to 3.2 min.", "RPBE single point, 5 runs (spin-polarised, light settings): from 17 s (24 atoms, 96 k-points) to 63 s (48 atoms, 48 k-points) on 16 vCPUs, summing to 2.7 min.", "RPBE relaxation, 2 runs (12 atoms, spin-polarised): 8 s (245 k-points, 6 steps) and 58 s (600 k-points, 4 steps) on 16 vCPUs.", "RPBE single point with band energies (12 atoms, 600 k-points, bands at 112 k-points, spin-polarised): 17 s on 16 vCPUs (AMD EPYC).", "Together these used 78 vCPU-minutes."]}}